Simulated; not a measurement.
{"formula": "PbB4O7", "space_group": "Pmn2_1", "property": "point defect", "of": {"defect": "Tl on Pb's site"}, "method": {"name": "HSE06 supercell at one k-point, with the atoms held where r²SCAN left them after a search in PBEsol, and corrected for its size", "program": "VASP 6.6.1, with our DFT code for the band gap and the permittivities, and pydefect 0.10.1 for the correction"}, "notes": ["Charges from +1 to −1 were calculated, in a supercell of 120 atoms whose images lie 9.6 Å apart. There, at one mean-value k-point, away from Γ, VASP relaxed nine defect structures with PBEsol, and then, with r²SCAN, the best at each charge that the defect held. A relaxation stops, often at its first step in the second functional, once it is predicted to gain under 4 meV more in the first or 8 meV in the second, and that gain is counted. One that runs out of steps may have up to 50 meV left. The size correction (after Kumagai and Oba) uses a static permittivity of 12 to 22 by axis.", "Spin–orbit coupling is left out, and could move a level in the 6p shell of Tl by half an eV or more, though hardly one in its 6s shell.", "Only the nearest neighbours are listed, so longer bonds may be left out.", "In such a compound of Pb, HSE06's gap may be too wide as well as too narrow, and the levels' depths err with it.", "The remaining notes are on the crystal's structure and ground state.", "The gap in r²SCAN is typically 20 to 30% too narrow, by our tests.", "With spin–orbit coupling a gap in r²SCAN is usually too narrow, so it needn't be nearer the real one than the gap without."], "values": {"host_band_gap_eV": 5.63, "stable_charges": [1, 0, -1], "transition_levels": [{"charges": "+1/0", "above_valence_band_eV": 0.97, "below_conduction_band_eV": 4.65}, {"charges": "0/-1", "above_valence_band_eV": 1.57, "below_conduction_band_eV": 4.06}]}, "structure": {"cell": {"a": 10.858, "b": 4.46, "c": 4.249}, "sites": [["Pb", "2a", 0, 0.1962, 0], ["B", "4b", 0.1221, 0.6741, 0.4926], ["B", "4b", 0.2485, 0.8233, 0.9653], ["O", "2a", 0, 0.7641, 0.3852], ["O", "4b", 0.1367, 0.7304, 0.8245], ["O", "4b", 0.1446, 0.3609, 0.419], ["O", "4b", 0.2194, 0.872, 0.3197]], "relaxed_in": "r²SCAN", "starting_structure": "a measured one from the Crystallography Open Database"}, "ground_state": {"method": "r²SCAN", "program": "our DFT code", "energy_above_hull_meV_per_atom": 0, "magnetic_order": "none"}, "notes_on_the_results": {"notes": ["VASP then ran HSE06 on three of the defect's structures and on the perfect cell, with the atoms held. Those are the states that were stable in r²SCAN or might become so, and the hybrid hasn't tested any other charge. The valence-band top is the perfect cell's highest level, moved by r²SCAN's step from its k-point to the true top, and the gap of 5.6 eV is HSE06's by our DFT code. These values leave out spin–orbit coupling, which narrows the ground state's gap by 0.58 eV.", "As the Fermi level rises through the gap, the defect's charge goes from +1 to 0, then −1. (+1/0) lies 0.97 eV above the valence-band top and 4.65 eV below the conduction-band bottom. (0/−1) lies 1.57 eV above the valence-band top and 4.06 eV below the conduction-band bottom.", "Counting from the valence-band top, the study from r²SCAN's energies, in the same gap, has (+1/0) at 1.09 eV; (0/−1) at 1.67 eV.", "At a charge of −1, it has 15 O at 2.61 to 3.18 Å, where Pb had 15 O at 2.48 to 3.25 Å. At a charge of 0, with one unpaired electron and 52% of the atoms' spin on one Tl, it has 10 O at 2.47 to 3.07 Å, where Pb had 10 O at 2.48 to 3.02 Å. At a charge of +1, it has 10 O at 2.32 to 3.15 Å, where Pb had 10 O at 2.48 to 3.02 Å."], "on_the_method": {"known_error": "Only two deep acceptors' levels were checked, which were 0.06 and 0.13 eV deeper than measured."}}, "run_times": {"this_property": ["Our DFT code, r²SCAN single point (24 atoms, 60 k-points): 11 s on 4 vCPUs (AMD EPYC).", "Our DFT code, HSE06 single point with band energies (24 atoms, 36 k-points, bands at 3 k-points): 42 s on 16 vCPUs (AMD EPYC).", "Our DFT code, r²SCAN single point with band energies (24 atoms, 147 k-points, bands at 4 k-points): 23 s on 4 vCPUs (Intel Xeon).", "Our DFT code, r²SCAN DFPT Γ-point phonons, permittivity and Born charges with their ground state (24 atoms, 60 k-points, further k-points of its own for the field's response): 50 s on 16 vCPUs (AMD EPYC).", "pydefect, finite-size charge corrections, 10 runs: 1 to 3 s each on 4 vCPUs (AMD EPYC), summing to 26 s.", "Its runs, timed or not, include those on the perfect crystal, and the semilocal search for the defect's structures."]}}